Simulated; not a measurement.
{"formula": "Bi3PtO7", "space_group": "C222_1", "property": "surface energy and work function", "of": {"face": "(0 1 0)", "termination": "half a plane of O, with 2 Bi at 1.05 Å, half a plane of O at 2.36 Å and 4 O at 2.55 Å beneath it as cut"}, "method": {"name": "r²SCAN on a slab", "program": "dft", "known_error": "In our r²SCAN tests, work functions were 0.2 eV too low on average and up to 0.7 (37 faces of 16 crystals), and five elements' mean surface energies within 21% of measurement; compounds' are untested."}, "notes": ["The surface stress is rough: in our test on one face of a metal, it went from 0.8 to 1.9 N/m with the mesh and the thickness.", "The cut isn't flat, but goes round some atoms.", "The cut breaks 27.3 Bi–O (2.38 to 2.56 Å) bonds per nm², for the two new faces together.", "The slab is bare and stoichiometric. A learned potential (PET-OMat) chose its cut and starting positions, from which r²SCAN relaxed it, with its middle held. A reconstruction may have been missed, and no other thickness was tried.", "The values leave out spin–orbit coupling."], "values": {"surface_energy_J_per_m2": 0.76, "work_function_eV": 5.15, "tensile_surface_stress_averaged_over_directions_N_per_m": 1.4, "outer_atoms_move_out_from_slab_middle_A": {"O": -0.46}}, "structure": {"cell": {"a": 7.78, "b": 10.632, "c": 7.522}, "sites": [["Bi", "4a", 0.024, 0, 0], ["Bi", "8c", 0.2353, 0.2652, 0.755], ["Pt", "4a", 0.4988, 0, 0], ["O", "4b", 0, 0.1359, 0.25], ["O", "4b", 0, 0.5662, 0.25], ["O", "4b", 0, 0.858, 0.25], ["O", "8c", 0.1859, 0.3731, 0.03], ["O", "8c", 0.1977, 0.3782, 0.4722]], "relaxed_in": "r²SCAN", "starting_structure": "a calculated one from the Alexandria database", "slab": {"atoms": 44, "thickness_A": 10.6, "surface_cell": {"a": 7.52, "b": 7.78, "gamma": 90.0}}}, "ground_state": {"method": "r²SCAN", "program": "dft", "energy_above_hull_meV_per_atom": 50, "magnetic_order": "none"}, "notes_on_the_results": {"notes": ["Another cut of this face gives 0.87 J/m².", "The remaining notes are on the crystal's structure and ground state.", "The ground state's Fermi level lies about 0.4 eV below a gap of about 0.7 eV, with 2 holes between them for every 22 atoms."]}, "run_times": {"this_property": ["The learned potential PET-OMat, first guess at the structure, which DFT may not use (22 atoms): 10 s on 4 vCPUs (AMD EPYC).", "The learned potential PET-OMat, screening and relaxations of candidate slabs, 5 runs: from 2.0 min (at most 112 atoms, 1 face) to 12 min (at most 112 atoms, 13 faces) on 16 vCPUs (AMD EPYC), summing to 26 min.", "r²SCAN relaxation in a fixed cell, 4 runs (44 atoms, cell with vacuum): from 29 s (25 k-points, 6 steps) to 66 s (36 k-points, 7 steps) on 16 vCPUs (AMD EPYC), summing to 3.2 min.", "r²SCAN single point, 7 runs: from 37 s (22 atoms, 9×9×9 k-mesh) to 5.3 min (44 atoms, 81 k-points, cell with vacuum) on 16 vCPUs, summing to 13 min.", "Together these used 11 vCPU-hours.", "These runs were for 4 cuts of its faces together."]}}